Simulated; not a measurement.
{"formula": "BaPtSn2Si", "space_group": "I4mm", "property": "optical response and colour of a metal", "method": {"name": "r²SCAN", "program": "dft", "known_error": "In our tests on 21 metals, its reflectance near 633 nm missed the measured one by 4 percentage points in the median, but by 19 to 28 in copper, TiN and AuAl₂, and in an earlier test by 38 in VN."}, "notes": ["The spectrum is that of independent particles, without local fields or spin–orbit coupling. The free electrons' damping isn't calculated, but taken as 0.1 eV. The transitions between bands are smeared by 0.1 eV, and their lifetimes, which would smooth peaks and dips, are left out.", "A reflectance is a flat surface's at normal incidence, and the colour is that of its mirror reflection in daylight. They and ε are means over polarisations. The film is free-standing and has that mean ε, and the sunlight is AM1.5G. The sphere is far smaller than the wavelength, and a value for a range is a mean over photon energy. The dip is the lowest clear local minimum from 390 to 750 nm, and its place is only rough.", "The lowest plasmon is taken as the first energy at which ε₁ rises through zero with an ε₂ under 2, or under 5 if that zero is sharp. The strongest peak of energy loss can lie far higher. Over 8 eV ε₁ often grazes zero, so the plasmon can be many eV wide, and another zero could have counted. Its energy hasn't been tested against measurement."], "structure": {"cell": {"a": 4.768, "c": 10.749}, "sites": [["Ba", "2a", 0, 0, 0], ["Pt", "2a", 0, 0, 0.3657], ["Sn", "4b", 0, 0.5, 0.2426], ["Si", "2a", 0, 0, 0.5855]], "relaxed_in": "r²SCAN", "starting_structure": "a calculated one from the Open Quantum Materials Database"}, "values": {"unscreened_plasma_energy_of_free_electrons_eV": 4.14, "least_unscreened_plasma_energy_over_polarisations_eV": 3.93, "polarisation_of_plasmon_and_onset": "none, as they are those of the mean ε", "lowest_plasmon_eV": 12.62, "interband_onset_eV": null, "reflectance_percent": {"450 nm": 55, "550 nm": 52, "633 nm": 51, "650 nm": 50}, "permittivity_at_633_nm": {"ε1": 6.0, "ε2": 21}, "dip_in_reflectance": {"wavelength_nm": 740, "reflectance_percent": 48}, "interband_ε2": {"0.5 eV": 47, "0.75 eV": 41, "1 eV": 33, "1.25 eV": 22, "1.5 eV": 15, "2 eV": 21, "3 eV": 16, "5 eV": 6.4}, "colour_CIELAB": {"L*": 78, "a*": -1, "b*": -2, "C*": 2}, "sunlight_absorbed_by_an_opaque_piece_percent": 43, "daylight_through_a_10_nm_film_percent": 21, "width_of_hyperbolic_range_eV": 0.0, "absorption_of_a_small_sphere_in_water_um2_per_um3": {"400 to 700 nm": 13, "700 to 1350 nm": 6.1}, "mean_interband_ε2_from_800_to_2500_nm": 30}, "ground_state": {"method": "r²SCAN", "program": "dft", "energy_above_hull_meV_per_atom": 48, "magnetic_order": "none"}, "notes_on_the_results": {"notes": ["The free electrons' plasma energy is 4.14 eV (4.2 across c and 3.9 along c). The mean ε₁ first rises through zero at 1.50 eV, but with an ε₂ of 15 that is too damped to count as a plasmon. The lowest zero that is sharp, or has little loss, is the plasmon at 12.62 eV.", "Up to 8 eV, the mean ε₂ of the transitions between bands has a local peak of 21 at 2.4 eV. It is already over 1 at 0.3 eV, the lowest energy that is looked at, so no onset is given. A clear window, in which it stays under 1 just above the plasmon, is looked for only where the plasmon lies under 5 eV.", "The absorption of a small sphere of it in water has no strong, clear peak between 0.5 and 5 eV, but rises to 83 μm² per μm³ by 5 eV. The sphere's plasmon needs ε₁ near −3.5 and a small ε₂.", "From 0.89 eV to 1.65 eV, ε₁ is negative for one polarisation and positive for another, and that is the widest of several such stretches. But to count as hyperbolic it has to be larger in size than ε₂ in both, and no such range is 0.05 eV wide. Within that stretch it comes nearest at 1.35 eV, where ε is −12 + 20i across c and 8.7 + 14i along c."]}, "run_times": {"this_property": ["r²SCAN single point with independent-particle optics (5 atoms, 512 k-points, 76 bands, k·p interpolation between the k-points): 64 s on 4 vCPUs (AMD EPYC)."]}}